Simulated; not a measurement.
{"formula": "Rb3MnF7", "space_group": "P4/mbm", "property": "dielectric response", "method": {"name": "r²SCAN+U (U = 1.7 eV on Mn) finite displacements for the vibrations and the Born charges, by forces and Berry phases, and HSE06 perturbation theory for the electronic permittivity, at 0 K, in its magnetic order", "program": "dft", "known_error": "In our tests of this method on magnetic insulators in which HSE06 gave a value, most of them with a U, the electronic permittivity was typically 5% from the measured one (12 crystals, whose mean errors reached 10%), and the static one typically 7% (15, many measured at room temperature, whose mean errors reached 21%)."}, "notes": ["Perturbation theory here doesn't take r²SCAN with spin, so the electronic permittivity is HSE06's, on the same structure.", "The indices and the reflectance, at normal incidence, hold well below the gap and above the vibrations, and the polarisability is by Clausius and Mossotti's relation. A single permittivity is a mean over directions, and the single index and the reflectance follow from the mean electronic permittivity. The principal indices are listed lowest first, and the birefringence is their spread.", "Tensors have x along a and y in the plane of a and b, and a Born tensor is that of the atom at its site's listed position, with a row for each direction of the field. An element's sites are numbered in the structure's order.", "The listed frequencies are harmonic, at Γ and transverse, with each degenerate set given once. Stability away from Γ wasn't calculated.", "The remaining notes are on the crystal's structure and ground state.", "In our tests on five chlorides and bromides, the gap in r²SCAN with a U was up to 1.5 eV too narrow. We have tested no fluoride, whose gap may be several eV too narrow.", "r²SCAN+U can choose the wrong magnetic order, or give one to a crystal that really has none."], "caution": "The crystal's structure or ground state is in some doubt; see the notes after the results.", "values": {"static_permittivity": 7.46, "electronic_permittivity": 2.21, "ionic_permittivity": 5.26, "refractive_index": 1.49, "principal_refractive_indices": [1.48, 1.48, 1.495], "birefringence": 0.014, "reflectance_below_the_gap": 0.038, "electronic_polarisability_Å3_per_formula_unit": 12.8, "static_permittivity_tensor": [[7.58, 0, 0], [0, 7.58, 0], [0, 0, 7.22]], "electronic_permittivity_tensor": [[2.19, 0, 0], [0, 2.19, 0], [0, 0, 2.23]], "born_charges_e": [{"site": "Rb1", "mean": 1.24, "tensor": [[1.27, 0.04, 0], [-0.04, 1.27, 0], [0, 0, 1.18]]}, {"site": "Rb2", "mean": 1.27, "tensor": [[1.23, 0.09, 0], [0.09, 1.23, 0], [0, 0, 1.36]]}, {"site": "Mn", "mean": 3.44, "tensor": [[3.37, 0.05, 0], [0.05, 3.37, 0], [0, 0, 3.59]]}, {"site": "F1", "mean": -1.21, "tensor": [[-1.21, 0.03, 0], [-0.03, -1.21, 0], [0, 0, -1.22]]}, {"site": "F2", "mean": -0.98, "tensor": [[-1.14, -0.53, 0], [-0.53, -1.14, 0], [0, 0, -0.64]]}, {"site": "F3", "mean": -1.02, "tensor": [[-0.9, -0.29, 0.42], [-0.29, -0.9, 0.42], [0.43, 0.43, -1.25]]}], "infrared_active_frequencies_cm-1": [50, 59, 65, 77, 95, 109, 114, 130, 136, 166, 217, 242, 322, 331, 341, 614, 619, 656], "permittivity_that_each_adds": [1.08, 0.46, 0.53, 0.27, 0.02, 0.23, 0.51, 0.75, 0.93, 0.04, 0.0, 0.0, 0.0, 0.03, 0.01, 0.25, 0.14, 0.0], "other_optical_frequencies_cm-1": [49, 56, 59, 75, 75, 76, 92, 92, 98, 104, 109, 111, 119, 212, 215, 231, 288, 296, 298, 299, 300, 344, 512, 513, 526, 603, 604, 619], "highest_polar_longitudinal_frequency_cm-1": 676}, "structure": {"cell": {"a": 7.989, "c": 5.881}, "sites": [["Rb", "2a", 0, 0, 0], ["Rb", "4h", 0.1897, 0.6897, 0.5], ["Mn", "2d", 0, 0.5, 0], ["F", "2b", 0, 0, 0.5], ["F", "4g", 0.1601, 0.6601, 0], ["F", "8k", 0.3881, 0.8881, 0.2207]], "relaxed_in": "r²SCAN+U (U = 1.7 eV on Mn)", "starting_structure": "a measured one from the Crystallography Open Database"}, "ground_state": {"method": "r²SCAN+U", "program": "dft", "energy_above_hull_meV_per_atom": 0, "magnetic_order": "ferromagnetic", "kind_of_order_is_decided_in_this_method": false}, "notes_on_the_results": {"notes": ["Of the 5.26 that the ions add to the mean permittivity, 1.08 comes from the vibration at 50 cm⁻¹ (kinetic energy 76% Rb and 17% F), 0.93 from that at 136 cm⁻¹ (95% F) and 0.75 from that at 130 cm⁻¹ (57% Rb and 36% F). The polar vibrations' mean frequency, weighted by what each adds and taken over inverse squares, is 76 cm⁻¹.", "The lowest optical vibration's kinetic energy is 76% Rb and 24% F, and the highest one's 56% F and 44% Mn.", "The structure's symmetry forbids piezoelectricity.", "For comparison, the crystal was relaxed again and calculated wholly in PBEsol, with a U of 3.9 eV on Mn. Its volume there is 0.1% larger. Its gap on the k-mesh is then 2.13 eV. That gives a mean electronic permittivity of 2.37 and a static one of 9.82, with the lowest vibration at 39 cm⁻¹. That relaxation, and any run in PBEsol with phonons or Berry phases, count in this record's times, but not in its values.", "The remaining notes are on the crystal's structure and ground state.", "The magnetic order is undecided, since the lowest states are too close to rank with confidence."]}, "run_times": {"this_property": ["r²SCAN+U finite-difference Γ-point phonons with their ground state (22 atoms, 48 k-points, spin-polarised): 4.5 min on 16 vCPUs (Intel Xeon).", "r²SCAN+U single point with Berry-phase polarisation (22 atoms, 80 k-points, spin-polarised): 22 s on 4 vCPUs (Intel Xeon).", "r²SCAN+U single point with Berry-phase polarisation, 16 runs (22 atoms, 80 k-points, spin-polarised): 11 to 46 s each on 16 vCPUs, summing to 5.8 min.", "HSE06 single point (22 atoms, 3×3×3 k-mesh, spin-polarised): 27 s on 16 vCPUs (AMD EPYC).", "HSE06 DFPT permittivity and Born charges with their ground state (22 atoms, 3×3×3 k-mesh, further k-points of its own for the field's response, spin-polarised): 3.5 min on 32 vCPUs (AMD EPYC).", "PBEsol+U single point (22 atoms, 24 k-points, spin-polarised): 14 s on 4 vCPUs (AMD EPYC).", "PBEsol+U single point (22 atoms, 175 k-points, spin-polarised): 17 s on 16 vCPUs (AMD EPYC).", "PBEsol+U relaxation (22 atoms, 24 k-points, spin-polarised, 4 steps): 25 s on 4 vCPUs (AMD EPYC).", "PBEsol+U single point with band energies, 2 runs (22 atoms, 175 k-points, spin-polarised): 21 s (bands at 46 k-points) and 22 s (bands at 59 k-points) on 16 vCPUs (AMD EPYC).", "PBEsol+U DFPT Γ-point phonons, permittivity and Born charges with their ground state (22 atoms, 48 k-points, further k-points of its own for the field's response, spin-polarised): 93 s on 16 vCPUs (AMD EPYC).", "Together these used 5.4 vCPU-hours."]}}